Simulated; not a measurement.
{"formula": "AgZnAl2", "space_group": "P4mm", "property": "relaxed structure and formation energy", "method": {"name": "r²SCAN", "program": "dft", "known_error": "On alloys and other crystals with few anions or none in our tests, it missed measured formation enthalpies by 0.05 eV per atom and volumes by 1.5% on average. Its competing phases and elements may have used any of our builds. Put on one zero, their energies agreed within 0.13 meV per atom in nine of ten, but about one magnetic run in fifty ended in another state."}, "notes": ["A learned potential took the relaxation's first steps, and DFT finished it. No distortion of lower symmetry was looked for, except any that an order of spins or orbitals brings, so the crystal may be unstable against one.", "The hull is built from a list of measured and predicted phases of these elements, in the same method. Most of those were relaxed by a learned potential and then loosely by DFT, which in a few left the potential's cell as it was.", "In our tests the cohesive energies of 22 transition metals missed by 0.4 eV per atom on average, and a compound carries its elements' errors in proportion.", "The states at the Fermi level are averaged over about 0.1 eV.", "A label such as Al1 counts that element's sites, in the structure's order.", "The formation energy is relative to fcc Ag, hcp Zn and fcc Al."], "caution": "Some of these results are doubtful; see the notes after them.", "values": {"formation_energy_eV_per_atom": 0.016, "energy_above_hull_meV_per_atom": 45, "cohesive_energy_eV_per_atom": 2.87, "band_gap_eV": 0.0, "states_at_fermi_level_per_eV_per_atom": 0.35, "unenhanced_sommerfeld_coefficient_mJ_per_K2_per_mol_of_atoms": 0.82, "density_g_per_cm3": 5.94, "volume_Å3_per_atom": 15.87, "magnetic_order": "none", "dimensions_of_bonding": 3, "is_polar": true, "nearest_neighbours_Å": {"Zn–Al": 2.77, "Ag–Ag": 2.82, "Al–Al": 2.82}, "neighbours": {"Ag": "4 Ag at 2.82 Å, 4 Zn at 2.83 Å and 4 Al at 2.84 Å [cuboctahedron]", "Zn": "4 Al at 2.77 Å, 4 Zn at 2.82 Å and 4 Ag at 2.83 Å [cuboctahedron]", "Al1": "4 Zn at 2.77 Å and 8 Al (4 at 2.82 and 4 at 2.86 Å) [cuboctahedron]", "Al2": "8 Al (4 at 2.82 and 4 at 2.86 Å) and 4 Ag at 2.84 Å [cuboctahedron]"}, "lowest_mixture_of_other_formulas": [{"formula": "AgZn2", "space_group": "Fd-3m", "share_of_atoms": 0.375, "formation_energy_eV_per_atom": -0.048, "structure_is_by_analogy": true}, {"formula": "Al", "share_of_atoms": 0.375}, {"formula": "AgAl", "space_group": "Pmmn", "share_of_atoms": 0.25, "formation_energy_eV_per_atom": -0.043, "structure_is_from": "Alexandria"}], "energy_above_that_mixture_meV_per_atom": 45}, "structure": {"cell": {"a": 2.815, "c": 8.007}, "sites": [["Ag", "1a", 0, 0, 0], ["Zn", "1b", 0.5, 0.5, 0.2516], ["Al", "1a", 0, 0, 0.4918], ["Al", "1b", 0.5, 0.5, 0.7476]], "relaxed_in": "r²SCAN", "before_relaxation": {"source": "a calculated one from the Alexandria database", "space_group": "P4mm", "cell": {"a": 2.832, "c": 8.229}, "sites": [["Ag", "1a", 0, 0, 0], ["Zn", "1b", 0.5, 0.5, 0.2519], ["Al", "1a", 0, 0, 0.4966], ["Al", "1b", 0.5, 0.5, 0.7503]]}}, "notes_on_the_results": {"notes": ["Another structure of this formula, one from Alexandria in space group R-3m, lies 15 meV per atom below the crystal. That structure has a formation energy of 0.001 eV per atom and 15.9 Å³ per atom, and is listed with 4 atoms in its primitive cell. On its own mesh of k-points, that structure's gap is zero in r²SCAN.", "No lower state came from starting with parallel spins."]}, "run_times": {"relaxation_and_ground_state": ["The learned potential PET-MAD, first guess at the structure, which DFT may not use (4 atoms): 10 s on 4 vCPUs (AMD EPYC).", "r²SCAN single point, 4 runs (4 atoms): from 9 s (486 k-points, light settings) to 14 s (486 k-points, spin-polarised, light settings) on 4 vCPUs (Intel Xeon), summing to 50 s.", "r²SCAN relaxation (4 atoms, 588 k-points, 6 steps): 9 s on 4 vCPUs (Intel Xeon).", "r²SCAN relaxation (4 atoms, 3,380 k-points, 6 steps): 17 s on 16 vCPUs (Intel Xeon).", "r²SCAN single point with band energies (4 atoms, 726 k-points, bands at 313 k-points): 13 s on 4 vCPUs (Intel Xeon).", "Together these used 10 vCPU-minutes."]}}